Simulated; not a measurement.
{"material": "amorphous Al₆₇Y₃₃ oxynitride with 28% N", "family": "silicate glasses and oxynitrides", "design": {"base": "Al", "second": "Y", "second_percent": 33, "third": null, "third_percent": 0, "fourth": null, "fourth_percent": 0, "nitrogen": 28}, "nominal_atomic_percent": {"Al": 28.93, "N": 15.91, "O": 40.91, "Y": 14.25}, "method": "One cell of this glass, which learned potentials quenched from the melt and DFT then relaxed. One cell's values scatter about the glass's. Springs kept the hot anions from pairing. So fast a quench leaves more disorder than a real glass has, and the composition may really crystallise or unmix. VASP then calculated the cells in r²SCAN+rVV10 at one k-point, without spin. A cell counts as relaxed if no force is over 0.15 eV/Å. A learned potential proposes how the ions follow a strain or a field, and directions in which it slides are pinned. That can leave one cell's modulus a fifth too high. The moduli are Voigt's averages, an upper bound. Neighbours are counted within 1.32 times the cation's usual distance to its three nearest anions, and their means are over the cations. The mean bond length averages each kind of bond's median. The formation energy is from the elements' crystals and molecules, whose runs had their own cutoff and k-meshes, with no correction. The electrons' responses are plain r²SCAN's. The spectrum is of independent electrons on a finer mesh, with the empty bands raised by HSE06's shift. Tauc's line is fitted where α is 30,000 to 200,000 per cm, and no gap is given where it ends well below the cells' lowest transitions. The index is at 633 nm, from ε∞ in a finite field, with that spectrum's dispersion.", "check_against_measurements": {"summary": "Against measurements on dense films and bulk glasses of oxides and oxynitrides, this method's mean error, and its root-mean-square error in a change, were: density 1% low and 5% (45 cases); Young's modulus 18% low and 21% (29 cases); index 1% high and 3% (34 cases); dielectric constant κ 3% low and 37% (76 cases); Tauc gap 13% low and 23% (31 cases, and 1 with no value). Over amorphous materials of all sorts, they were 1% high and 2% for 50 bond lengths, and 1% high and 13% for 53 coordination numbers. No formation energy or thermal conductivity was compared.", "properties": {"density": {"bar": "met", "least_change_taken_as_resolved": "12%"}, "Young's modulus": {"bar": "missed, with an error in a change of 21% (23% among films), against a bar of 11% and 64% for predicting no change", "least_change_taken_as_resolved": "26%"}, "refractive index": {"bar": "missed, with an error in a change of 4.1% among films, against a bar of 3.5% and 19% for predicting no change", "least_change_taken_as_resolved": "7%"}, "dielectric constant κ": {"bar": "missed, with an error in a change of 37% (45% among films), against a bar of 15% and 90% for predicting no change", "least_change_taken_as_resolved": "45%"}, "Tauc gap": {"bar": "missed, with an error in a change of 23%, against a bar of 9% and 39% for predicting no change", "least_change_taken_as_resolved": "26%"}, "mean bond length": {"bar": "missed, with an error in a change of 2.7% among films, against a bar of 2% and 22% for predicting no change", "least_change_taken_as_resolved": "4%"}, "mean coordination number": {"bar": "missed, with an error in a change of 13% (15% among films), against a bar of 10% and 69% for predicting no change", "least_change_taken_as_resolved": "17%"}}}, "atoms_in_the_cell": {"Al": 29, "N": 16, "O": 42, "Y": 15}, "density_g_per_cm3": 3.934, "youngs_modulus_gpa": 131.302, "mean_coordination": 4.864, "mean_bond_length_angstrom": 2.039, "formation_energy_ev_per_atom": -2.87, "static_dielectric_constant": 14.162, "refractive_index": 1.934, "tauc_gap_ev": 4.706, "bulk_modulus_gpa": 90.915, "shear_modulus_gpa": 52.133, "electronic_dielectric_constant": 3.63, "hse06_gap_between_levels_at_gamma_ev": 4.293, "failures": [], "structure_from_the_learned_potential": {"cubic_cell_side_angstrom": 10.874, "positions_angstrom": {"Al": [[5.61, 5.254, 6.85], [7.597, 3.868, 2.693], [9.113, 7.28, 0.705], [6.867, 7.492, 5.734], [0.538, 4.906, 7.687], [7.476, 8.978, 8.205], [10.178, 9.6, 9.296], [7.321, 5.874, 8.49], [2.746, 8.076, 1.435], [7.71, 0.614, 9.97], [7.767, 7.155, 3.069], [9.392, 1.384, 4.024], [6.927, 1.022, 2.372], [2.968, 2.327, 0.114], [2.358, 9.536, 4.393], [10.389, 10.326, 6.262], [9.853, 7.872, 6.391], [2.697, 9.091, 9.375], [1.373, 1.588, 5.044], [4.518, 8.382, 7.038], [10.797, 1.87, 10.69], [6.359, 2.831, 5.229], [3.381, 3.521, 6.412], [5.154, 9.021, 2.828], [9.188, 4.142, 10.702], [10.652, 3.328, 2.771], [3.959, 4.994, 1.335], [1.432, 0.661, 2.328], [2.006, 4.658, 4.025]], "N": [[5.509, 10.809, 2.987], [7.34, 5.947, 6.671], [3.396, 8.401, 3.153], [6.293, 9.024, 6.775], [0.437, 8.886, 5.506], [10.678, 6.315, 6.735], [6.28, 7.957, 3.915], [3.379, 7.699, 8.424], [9.332, 9.257, 7.63], [6.384, 2.625, 3.312], [8.426, 0.204, 3.039], [3.042, 1.337, 1.657], [5.49, 5.205, 8.741], [0.332, 1.705, 3.561], [4.977, 4.004, 5.692], [0.456, 4.951, 3.178]], "O": [[8.059, 4.642, 9.422], [6.86, 0.969, 0.594], [0.241, 0.599, 0.982], [2.627, 0.444, 4.533], [5.943, 1.149, 5.778], [7.853, 3.19, 6.076], [9.475, 0.362, 9.729], [8.602, 7.736, 5.114], [2.247, 6.239, 4.809], [7.374, 7.489, 9.211], [9.065, 3.134, 3.573], [1.56, 1.967, 9.963], [3.482, 6.574, 0.61], [10.499, 3.638, 6.881], [1.023, 5.339, 9.345], [3.512, 2.013, 7.282], [4.499, 1.947, 10.133], [7.157, 1.87, 8.815], [3.737, 10.46, 8.819], [2.302, 3.143, 4.993], [1.063, 9.859, 2.953], [3.278, 8.984, 5.898], [9.696, 8.73, 10.773], [2.387, 4.767, 7.24], [2.821, 9.33, 0.219], [0.629, 0.865, 6.526], [6.762, 10.199, 9.275], [7.961, 3.597, 0.989], [1.053, 9.689, 8.896], [5.604, 4.982, 0.921], [4.87, 6.797, 6.219], [10.722, 3.304, 0.994], [9.1, 0.575, 5.646], [9.826, 2.864, 9.617], [1.142, 7.35, 1.558], [9.772, 5.751, 0.305], [2.938, 4.082, 0.248], [7.467, 7.091, 1.264], [7.808, 5.434, 3.521], [3.471, 4.751, 2.974], [5.296, 8.798, 1.072], [9.425, 7.78, 2.493]], "Y": [[2.015, 0.833, 8.235], [9.054, 4.948, 5.499], [4.347, 6.52, 4.153], [0.967, 5.351, 0.701], [5.361, 0.815, 7.894], [4.235, 1.686, 3.555], [6.272, 3.488, 10.268], [4.625, 10.807, 0.467], [3.271, 5.549, 9.158], [9.067, 2.232, 7.596], [0.434, 7.259, 3.58], [1.856, 7.366, 6.655], [9.941, 9.915, 1.877], [7.016, 10.328, 4.842], [5.815, 7.07, 10.822]]}}, "structure_relaxed_by_dft": {"cubic_cell_side_angstrom": 10.833, "positions_angstrom": {"Al": [[5.589, 5.238, 6.83], [7.561, 3.863, 2.669], [9.067, 7.252, 0.706], [6.817, 7.472, 5.725], [0.533, 4.888, 7.652], [7.451, 8.946, 8.185], [10.153, 9.553, 9.251], [7.301, 5.842, 8.451], [2.738, 8.056, 1.441], [7.705, 0.615, 9.938], [7.741, 7.145, 3.076], [9.349, 1.382, 4.003], [6.894, 1.035, 2.362], [2.957, 2.299, 0.095], [2.323, 9.502, 4.411], [10.339, 10.289, 6.238], [9.817, 7.852, 6.349], [2.708, 9.041, 9.351], [1.347, 1.596, 5.033], [4.502, 8.375, 7.046], [10.763, 1.843, 10.622], [6.331, 2.836, 5.194], [3.367, 3.515, 6.383], [5.107, 8.98, 2.836], [9.18, 4.122, 10.657], [10.606, 3.317, 2.747], [3.934, 4.951, 1.332], [1.424, 0.656, 2.322], [1.981, 4.643, 4.022]], "N": [[5.475, 10.772, 2.951], [7.316, 5.928, 6.637], [3.356, 8.367, 3.175], [6.265, 9.015, 6.763], [0.439, 8.861, 5.481], [10.636, 6.295, 6.69], [6.243, 7.932, 3.907], [3.411, 7.642, 8.435], [9.296, 9.228, 7.59], [6.348, 2.624, 3.287], [8.389, 0.203, 3.018], [3.028, 1.343, 1.66], [5.477, 5.162, 8.709], [0.322, 1.699, 3.539], [4.951, 4.017, 5.644], [0.431, 4.944, 3.175]], "O": [[8.04, 4.627, 9.392], [6.839, 0.996, 0.585], [0.242, 0.593, 0.977], [2.602, 0.445, 4.544], [5.9, 1.161, 5.735], [7.826, 3.179, 6.039], [9.474, 0.37, 9.681], [8.554, 7.732, 5.085], [2.251, 6.213, 4.807], [7.348, 7.455, 9.173], [9.023, 3.125, 3.545], [1.566, 1.918, 9.897], [3.448, 6.534, 0.633], [10.48, 3.621, 6.817], [1.015, 5.352, 9.3], [3.504, 2.008, 7.244], [4.489, 1.92, 10.078], [7.152, 1.858, 8.772], [3.752, 10.381, 8.743], [2.284, 3.134, 4.979], [1.058, 9.82, 2.954], [3.244, 8.981, 5.927], [9.642, 8.697, 10.72], [2.379, 4.752, 7.216], [2.809, 9.316, 0.228], [0.599, 0.876, 6.511], [6.748, 10.154, 9.272], [7.95, 3.576, 0.979], [1.062, 9.601, 8.841], [5.584, 4.951, 0.931], [4.868, 6.793, 6.204], [10.693, 3.288, 0.971], [9.053, 0.572, 5.62], [9.817, 2.867, 9.548], [1.118, 7.354, 1.537], [9.74, 5.733, 0.311], [2.918, 4.051, 0.233], [7.425, 7.081, 1.271], [7.755, 5.419, 3.511], [3.441, 4.704, 2.967], [5.235, 8.729, 1.087], [9.393, 7.744, 2.488]], "Y": [[2.028, 0.79, 8.17], [9.037, 4.928, 5.459], [4.347, 6.454, 4.145], [0.973, 5.353, 0.698], [5.354, 0.82, 7.865], [4.205, 1.694, 3.569], [6.264, 3.454, 10.235], [4.632, 10.763, 0.495], [3.265, 5.498, 9.138], [9.053, 2.216, 7.545], [0.456, 7.25, 3.574], [1.847, 7.34, 6.673], [9.903, 9.871, 1.866], [6.988, 10.286, 4.819], [5.784, 7.03, 10.772]]}}, "run_times": ["melt and quench on the learned potential PET-MAD-S 1.6 (with VASP's single points, to correct its pressure), 6 runs (97 to 102 atoms): 3,048 to 6,512 s each on 4 vCPUs (AMD EPYC, Intel Xeon).", "r²SCAN+rVV10 relaxation in VASP, 6 runs (97 to 102 atoms): 295 to 757 s each on 16 vCPUs (AMD EPYC, Intel Xeon).", "r²SCAN response to a field in VASP, 4 runs (97 to 102 atoms): 744 to 1,885 s each on 16 vCPUs (AMD EPYC, Intel Xeon).", "r²SCAN+rVV10 force constants in VASP, 4 runs (97 to 102 atoms): 462 to 822 s each on 16 vCPUs (AMD EPYC).", "r²SCAN+rVV10 elastic constants in VASP, 6 runs (97 to 102 atoms): 652 to 1,223 s each on 16 vCPUs (AMD EPYC, Intel Xeon).", "HSE06 levels in VASP, 4 runs (97 to 102 atoms): 163 to 213 s each on 16 vCPUs (AMD EPYC).", "r²SCAN optical spectrum in VASP, 4 runs (97 to 102 atoms): 472 to 924 s each on 16 vCPUs (AMD EPYC, Intel Xeon)."]}